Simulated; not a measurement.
{"formula": "NiPd", "space_group": "Cmcm", "property": "relaxed structure and formation energy", "method": {"name": "r²SCAN", "program": "dft", "known_error": "On magnetic metals in our tests, it missed measured formation enthalpies by 0.08 eV per atom and volumes by 2% on average. Its competing phases and elements may have used any of our builds. Put on one zero, their energies agreed within 0.13 meV per atom in nine of ten, but about one magnetic run in fifty ended in another state."}, "notes": ["A learned potential took the relaxation's first steps, and DFT finished it. No distortion of lower symmetry was looked for, except any that an order of spins or orbitals brings, so the crystal may be unstable against one.", "The hull is built from a list of measured and predicted phases of these elements, in the same method. Most of those were relaxed by a learned potential and then loosely by DFT, which in a few left the potential's cell as it was.", "In our tests the cohesive energies of 22 transition metals missed by 0.4 eV per atom on average, and a compound carries its elements' errors in proportion.", "The states at the Fermi level are averaged over about 0.1 eV.", "The formation energy is relative to ferromagnetic fcc Ni and fcc Pd (ferromagnetic in r²SCAN, unlike the real metal; the moments lower that metal by about 10 meV per Pd atom).", "r²SCAN can give a metal moments that are too large, or that the real one lacks, and can choose the wrong order."], "values": {"formation_energy_eV_per_atom": 0.072, "energy_above_hull_meV_per_atom": 87, "cohesive_energy_eV_per_atom": 4.3, "band_gap_eV": 0.0, "states_at_fermi_level_per_eV_per_atom": 1.28, "unenhanced_sommerfeld_coefficient_mJ_per_K2_per_mol_of_atoms": 3.02, "density_g_per_cm3": 10.59, "volume_Å3_per_atom": 12.95, "magnetic_order": "ferromagnetic", "kind_of_order_is_decided_in_this_method": true, "net_moment_μB_per_formula_unit": 1.11, "dimensions_of_bonding": 3, "is_polar": false, "nearest_neighbours_Å": {"Ni–Ni": 2.37, "Ni–Pd": 2.57}, "neighbours": {"Ni": "4 Ni (2 at 2.37 and 2 at 2.65 Å) and 7 Pd (1 at 2.57, 4 at 2.62 and 2 at 2.64 Å)", "Pd": "7 Ni (1 at 2.57, 4 at 2.62 and 2 at 2.64 Å) and 6 Pd (2 at 2.65 and 4 at 2.86 Å)"}, "lowest_mixture_of_other_formulas": [{"formula": "NiPd3", "space_group": "P4/mmm", "share_of_atoms": 0.667, "formation_energy_eV_per_atom": -0.023, "structure_is_by_analogy": true}, {"formula": "Ni", "share_of_atoms": 0.333}], "energy_above_that_mixture_meV_per_atom": 87}, "structure": {"cell": {"a": 2.653, "b": 9.698, "c": 4.025}, "sites": [["Ni", "4c", 0, 0.0641, 0.25], ["Pd", "4c", 0, 0.3292, 0.25]], "relaxed_in": "r²SCAN", "before_relaxation": {"source": "a calculated one from the Alexandria database", "space_group": "Cmcm", "cell": {"a": 2.677, "b": 9.844, "c": 4.065}, "sites": [["Ni", "4c", 0, 0.0652, 0.25], ["Pd", "4c", 0, 0.3294, 0.25]]}}, "notes_on_the_results": {"notes": ["Another structure of this formula, one from the Materials Project in space group R-3m, lies 38 meV per atom below the crystal. That structure has a formation energy of 0.034 eV per atom and 13.1 Å³ per atom, and is listed with 2 atoms in its primitive cell. On its own mesh of k-points, that structure's gap is zero in r²SCAN."]}, "run_times": {"relaxation_and_ground_state": ["The learned potential PET-OMat, first guess at the structure, which DFT may not use (4 atoms): 8 s on 4 vCPUs (Intel Xeon).", "r²SCAN single point, 9 runs: from 8 s (4 atoms, 162 k-points, spin-polarised) to 26 s (8 atoms, 400 k-points, spin-polarised, light settings) on 4 vCPUs (AMD EPYC), summing to 2.6 min.", "r²SCAN single point, 7 runs (spin-polarised): from 7 s (8 atoms, 400 k-points, light settings) to 25 s (8 atoms, 2,240 k-points) on 16 vCPUs, summing to 1.8 min.", "r²SCAN relaxation, 5 runs (spin-polarised): from 8 s (4 atoms, 756 k-points, 5 steps) to 38 s (4 atoms, 4,160 k-points, 6 steps) on 16 vCPUs (AMD EPYC), summing to 2.2 min.", "r²SCAN relaxation, 2 runs (8 atoms, spin-polarised): 3.0 min (432 k-points, 6 steps) and 3.1 min (882 k-points, 5 steps) on 16 vCPUs (AMD EPYC).", "r²SCAN single point (8 atoms, 882 k-points, spin-polarised): 2.0 min on 16 vCPUs (AMD EPYC).", "r²SCAN single point with band energies (4 atoms, 4,480 k-points, bands at 652 k-points, spin-polarised): 27 s on 16 vCPUs (AMD EPYC).", "Together these used 3.5 vCPU-hours."]}}